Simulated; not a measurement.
{"formula": "C6H4ClN3", "space_group": "Fdd2", "property": "Bader charges", "method": {"name": "r²SCAN+rVV10, with Bader's analysis of the density", "program": "our DFT code", "known_error": "In our tests on over 100 crystals, our DFT code's and VASP's mean charges of an element differed by 0.01 e in the median, and by about 0.3 e at most, in perchlorates, where our DFT code's match a calculation with all the electrons."}, "notes": ["Sites are numbered by element in the order of the structure's list, and are given only where an element's atoms differ by 0.05 e or more.", "A Bader charge is not an oxidation state: in a salt it's usually smaller, and in an alloy it also counts how the atoms share the space.", "Our own script averages the atoms' charges, and gives any maximum of the density on a bond between two like atoms of a non-metal or metalloid to those atoms.", "The remaining notes are on the crystal's structure and ground state.", "In a crystal of molecules, the gap in r²SCAN+rVV10 was typically 35 to 45% narrower than by G₀W₀ in our tests."], "structure": {"cell": {"a": 14.272, "b": 22.187, "c": 7.869}, "sites": [["C", "16b", 0.017, 0.1281, 0], ["C", "16b", 0.0323, 0.1895, 0.9671], ["C", "16b", 0.0723, 0.4144, 0.0909], ["C", "16b", 0.0802, 0.0832, 0.9542], ["C", "16b", 0.0892, 0.3528, 0.1245], ["C", "16b", 0.1145, 0.2086, 0.8863], ["H", "16b", 0.0081, 0.4268, 0.0261], ["H", "16b", 0.0368, 0.32, 0.0881], ["H", "16b", 0.0675, 0.0361, 0.9806], ["H", "16b", 0.1234, 0.5057, 0.1084], ["N", "16b", 0.044, 0.2789, 0.525], ["N", "16b", 0.0683, 0.3721, 0.5771], ["N", "16b", 0.1041, 0.3162, 0.591], ["Cl", "16b", 0.1264, 0.4329, 0.6553]], "relaxed_in": "r²SCAN+rVV10", "starting_structure": "a measured one from the Crystallography Open Database"}, "values": {"mean_charges_e": {"C": 0.13, "H": 0.09, "N": -0.44, "Cl": 0.2}, "charges_of_unlike_sites_e": {"C1": 0.37, "C2": 0.44, "C3": -0.02, "C4": 0.02, "C5": -0.03, "C6": -0.01, "N1": -0.61, "N2": -0.65, "N3": -0.06}, "mean_basin_volumes_Å3": {"C": 10.6, "H": 6.4, "N": 12.5, "Cl": 27.8}}, "ground_state": {"method": "r²SCAN+rVV10", "program": "our DFT code", "energy_above_hull_meV_per_atom": 465, "magnetic_order": "none"}, "notes_on_the_results": {"notes": ["The remaining notes are on the crystal's structure and ground state.", "Its volume ends 7% smaller than in the measured structure from which it began. The calculation leaves out thermal and zero-point expansion.", "Another structure of this formula, in space group P2_1/c, made of separate C₆H₄N₃Cl molecules whose atoms are bonded differently, lies 159 meV per atom below the crystal."]}, "run_times": {"this_property": ["Our DFT code, r²SCAN+rVV10 single point with Bader charges (56 atoms, 75 k-points): 63 s on 16 vCPUs (Intel Xeon)."]}}